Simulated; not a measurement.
{"formula": "Ca3Ta2O8", "space_group": "C2/c", "property": "phonon spectrum", "method": {"name": "harmonic phonons by finite displacements in r²SCAN", "program": "The DFT code for the forces and phonopy 4.13 for the interpolation, with our own scripts for the force constants and sums", "known_error": "In our tests of r²SCAN on insulators without moments, the highest optical frequency at Γ, without any longitudinal shift, was typically 1.3% from the measured one (91 crystals) and the entropy at 298 K 1.2% (62), with nine in ten within about 6 and 4%, but one soft polar mode was 30% too low."}, "notes": ["The force constants are from frozen waves at 6 distinct wavevectors, on a superlattice that is at least 13 Å across.", "The LO–TO splitting is from Born charges and ε∞ found by perturbation theory with r²SCAN.", "The sums over the modes are given whether or not the crystal survives to each temperature, and leave out anharmonicity and thermal expansion.", "An instability between the calculated wavevectors could be missed, as could a weak one to a uniform strain.", "The Debye temperature is that of a Debye spectrum with the same mean frequency, and can lie far from the usual one, which rests on the sound waves.", "The dispersion's lines are in the reciprocal axes of the conventional cell, and run from Γ up to the wave that doubles the primitive cell. A point with * is interpolated, which is least sure for the lowest branches, and can make a real mode imaginary. At ζ = 0 the longitudinal modes have their shift for that direction.", "Wavevectors q are in the reciprocal axes of the conventional cell.", "The values leave out spin–orbit coupling.", "The remaining notes are on the crystal's structure and ground state.", "In a wide-gap oxide of Ti, V, Nb, Ta, Mo or W, the gap in r²SCAN is typically 0 to 15% below the measured edge of absorption, by our tests."], "caution": "The crystal's structure or ground state is in some doubt; see the notes after the results.", "structure": {"cell": {"a": 9.974, "b": 8.774, "c": 9.088, "beta": 113.41}, "sites": [["Ca", "4e", 0, 0.2223, 0.25], ["Ca", "8f", 0.1695, 0.0663, 0.0018], ["Ta", "8f", 0.0764, 0.3576, 0.6214], ["O", "8f", 0.023, 0.4199, 0.1122], ["O", "8f", 0.0602, 0.1583, 0.5293], ["O", "8f", 0.1228, 0.3117, 0.8566], ["O", "8f", 0.2227, 0.0955, 0.3169]], "relaxed_in": "r²SCAN", "starting_structure": "a calculated one from the Alexandria database"}, "values": {"has_imaginary_modes": false, "highest_frequency_cm-1": 793, "optical_frequencies_at_gamma_cm-1": [71, 85, 86, 87, 96, 104, 108, 111, 120, 132, 151, 152, 155, 161, 169, 171, 173, 183, 194, 211, 213, 217, 232, 241, 249, 254, 255, 257, 272, 277, 279, 280, 281, 282, 301, 301, 314, 315, 319, 323, 331, 333, 338, 348, 353, 365, 386, 397, 403, 406, 416, 436, 448, 478, 486, 500, 509, 515, 532, 554, 557, 569, 574, 616, 617, 637, 648, 661, 677, 690, 712, 769, 771, 783, 788], "frequencies_at_zone_boundary_cm-1": {"q = (1, 0, 0)": [29, 66, 66, 69, 89, 92, 93, 99, 108, 119, 120, 134, 143, 146, 159, 172, 176, 181, 191, 195, 202, 202, 204, 209, 209, 211, 219, 225, 242, 242, 243, 249, 256, 266, 272, 286, 288, 289, 305, 305, 313, 320, 327, 332, 334, 348, 368, 371, 375, 380, 388, 395, 420, 430, 430, 443, 489, 509, 511, 513, 521, 543, 557, 562, 564, 586, 616, 632, 646, 661, 673, 687, 708, 757, 770, 774, 785, 792], "q = (1/2, 1/2, 0)": [50, 61, 62, 71, 71, 87, 91, 97, 105, 113, 119, 120, 146, 146, 149, 158, 168, 173, 176, 196, 198, 199, 208, 208, 218, 228, 231, 235, 240, 243, 250, 262, 271, 279, 286, 289, 292, 300, 301, 303, 312, 319, 334, 335, 337, 341, 349, 363, 371, 381, 387, 402, 410, 438, 445, 467, 468, 496, 507, 515, 520, 553, 556, 560, 562, 610, 611, 625, 631, 651, 661, 686, 724, 756, 770, 778, 787, 790], "q = (0, 0, 1/2)": [55, 55, 64, 64, 77, 77, 85, 85, 101, 101, 124, 124, 144, 144, 149, 149, 159, 159, 175, 175, 192, 192, 212, 212, 230, 230, 235, 235, 257, 257, 266, 266, 270, 270, 286, 286, 299, 299, 310, 310, 328, 328, 338, 338, 345, 345, 346, 346, 368, 368, 406, 406, 412, 412, 451, 451, 495, 495, 517, 517, 542, 542, 554, 554, 581, 581, 625, 625, 635, 635, 700, 700, 702, 702, 772, 772, 785, 785], "q = (1/2, 1/2, 1/2)": [59, 61, 65, 74, 76, 89, 97, 97, 101, 109, 124, 126, 134, 142, 148, 159, 164, 179, 179, 187, 191, 195, 200, 212, 214, 221, 235, 237, 247, 247, 254, 258, 274, 277, 284, 293, 294, 298, 303, 308, 312, 316, 329, 331, 347, 348, 361, 361, 375, 379, 390, 408, 415, 420, 443, 471, 482, 501, 502, 506, 531, 541, 555, 558, 565, 596, 616, 633, 638, 648, 683, 687, 707, 747, 772, 778, 785, 790], "q = (1, 0, 1/2)": [65, 65, 76, 76, 87, 87, 95, 95, 108, 108, 121, 121, 140, 140, 172, 172, 176, 176, 188, 188, 200, 200, 206, 206, 213, 213, 232, 232, 238, 238, 244, 244, 262, 262, 284, 284, 288, 288, 304, 304, 313, 313, 328, 328, 345, 345, 369, 369, 385, 385, 397, 397, 412, 412, 468, 468, 479, 479, 508, 508, 538, 538, 556, 556, 566, 566, 621, 621, 646, 646, 698, 698, 730, 730, 773, 773, 788, 788]}, "dispersion_cm-1": {"(ζ, 0, 0)": {"ζ = 0": [0, 0, 0, 71, 85, 86, 87, 96, 104, 108, 115, 120, 132, 151, 155, 156, 161, 169, 171, 173, 183, 194, 211, 217, 229, 232, 241, 249, 254, 255, 257, 272, 277, 279, 280, 281, 283, 301, 301, 314, 315, 323, 323, 331, 333, 338, 351, 353, 365, 386, 403, 406, 416, 419, 448, 474, 478, 486, 500, 509, 517, 554, 557, 569, 574, 574, 617, 617, 637, 661, 677, 690, 712, 749, 769, 783, 787, 788], "ζ = 1/2*": [45, 52, 58, 75, 80, 90, 90, 97, 106, 110, 118, 127, 136, 144, 163, 166, 169, 177, 180, 182, 192, 192, 200, 205, 218, 230, 234, 237, 240, 248, 250, 261, 263, 274, 285, 291, 296, 297, 304, 308, 310, 314, 319, 335, 337, 342, 358, 366, 367, 384, 394, 395, 405, 430, 446, 465, 493, 494, 500, 511, 518, 549, 553, 556, 568, 605, 619, 627, 627, 641, 679, 692, 711, 756, 770, 782, 785, 788], "ζ = 1": [29, 66, 66, 69, 89, 92, 93, 99, 108, 119, 120, 134, 143, 146, 159, 172, 176, 181, 191, 195, 202, 202, 204, 209, 209, 211, 219, 225, 242, 242, 243, 249, 256, 266, 272, 286, 288, 289, 305, 305, 313, 320, 327, 332, 334, 348, 368, 371, 375, 380, 388, 395, 420, 430, 430, 443, 489, 509, 511, 513, 521, 543, 557, 562, 564, 586, 616, 632, 646, 661, 673, 687, 708, 757, 770, 774, 785, 792]}, "(0, ζ, 0)": {"ζ = 0": [0, 0, 0, 71, 85, 86, 87, 96, 104, 108, 111, 120, 132, 151, 152, 155, 162, 169, 173, 173, 183, 193, 211, 213, 222, 232, 241, 249, 255, 257, 261, 272, 277, 279, 281, 282, 289, 301, 307, 314, 315, 319, 325, 331, 333, 348, 348, 353, 365, 392, 397, 406, 416, 434, 436, 448, 478, 500, 509, 510, 515, 532, 557, 569, 570, 615, 617, 637, 640, 648, 661, 690, 712, 766, 769, 771, 784, 788], "ζ = 1/2*": [47, 52, 61, 73, 78, 88, 88, 97, 98, 115, 115, 125, 139, 148, 156, 159, 169, 169, 173, 180, 185, 204, 206, 219, 222, 227, 229, 238, 244, 247, 260, 262, 265, 276, 279, 286, 288, 296, 312, 315, 317, 322, 323, 327, 335, 347, 354, 355, 381, 384, 390, 402, 414, 431, 436, 445, 487, 503, 503, 512, 515, 556, 557, 559, 586, 589, 620, 621, 638, 655, 672, 683, 716, 758, 769, 775, 786, 793], "ζ = 1": [29, 66, 66, 69, 89, 92, 93, 99, 108, 119, 120, 134, 143, 146, 159, 172, 176, 181, 191, 195, 202, 202, 204, 209, 209, 211, 219, 225, 242, 242, 243, 249, 256, 266, 272, 286, 288, 289, 305, 305, 313, 320, 327, 332, 334, 348, 368, 371, 375, 380, 388, 395, 420, 430, 430, 443, 489, 509, 511, 513, 521, 543, 557, 562, 564, 586, 616, 632, 646, 661, 673, 687, 708, 757, 770, 774, 785, 792]}, "(0, 0, ζ)": {"ζ = 0": [0, 0, 0, 71, 85, 86, 88, 96, 104, 108, 112, 120, 132, 151, 155, 161, 167, 169, 171, 173, 183, 193, 211, 213, 217, 232, 241, 249, 254, 255, 264, 272, 277, 279, 280, 282, 295, 301, 305, 314, 315, 323, 331, 333, 338, 339, 352, 353, 365, 386, 403, 406, 412, 416, 445, 478, 486, 500, 509, 512, 521, 554, 557, 569, 574, 585, 617, 617, 637, 661, 677, 690, 709, 712, 769, 772, 783, 788], "ζ = 1/4*": [30, 33, 46, 70, 79, 84, 88, 94, 98, 108, 110, 130, 136, 148, 149, 159, 162, 163, 173, 174, 186, 192, 214, 216, 220, 233, 238, 242, 251, 254, 264, 271, 272, 275, 289, 291, 292, 298, 304, 313, 320, 328, 335, 337, 339, 339, 351, 351, 365, 380, 403, 408, 411, 415, 444, 469, 485, 504, 512, 513, 530, 550, 555, 561, 578, 584, 620, 620, 635, 649, 688, 694, 706, 710, 770, 773, 784, 787], "ζ = 1/2": [55, 55, 64, 64, 77, 77, 85, 85, 101, 101, 124, 124, 144, 144, 149, 149, 159, 159, 175, 175, 192, 192, 212, 212, 230, 230, 235, 235, 257, 257, 266, 266, 270, 270, 286, 286, 299, 299, 310, 310, 328, 328, 338, 338, 345, 345, 346, 346, 368, 368, 406, 406, 412, 412, 451, 451, 495, 495, 517, 517, 542, 542, 554, 554, 581, 581, 625, 625, 635, 635, 700, 700, 702, 702, 772, 772, 785, 785]}}, "density_of_states": {"bin_width_cm-1": 40, "percent_of_modes": [0, 6, 8, 6, 8, 8, 8, 10, 7, 5, 4, 3, 5, 5, 2, 4, 2, 3, 2, 5]}, "mean_frequency_cm-1": 349, "mean_frequency_by_element_cm-1": {"Ca": 229, "Ta": 179, "O": 436}, "debye_temperature_of_the_mean_frequency_K": 669, "widest_gap_cm-1": 0, "zero_point_energy_meV_per_atom": 64.9, "vibrational_free_energy_meV_per_atom": {"50 K": 65, "100 K": 63, "200 K": 53, "298 K": 36, "600 K": -54, "1000 K": -229}, "vibrational_entropy_J_per_K_mol_atoms": {"50 K": 1.6, "100 K": 5.4, "200 K": 13.6, "298 K": 20.5, "600 K": 35.6, "1000 K": 47.7}, "isochoric_heat_capacity_J_per_K_mol_atoms": {"50 K": 3.2, "100 K": 8.3, "200 K": 15.5, "298 K": 19.3, "600 K": 23.2, "1000 K": 24.3}, "isochoric_specific_heat_at_298_K_J_per_g_K": 0.41, "mean_on_site_force_constant_N_per_m": {"Ca": 146, "Ta": 555, "O": 217}, "rms_displacement_along_one_axis_at_298_K_Å": {"Ca": 0.091, "Ta": 0.069, "O": 0.1}, "rms_displacement_along_one_axis_at_0_K_Å": {"Ca": 0.048, "Ta": 0.029, "O": 0.059}, "rms_displacement_by_axis_at_298_K_Å": {"Ca": {"a": 0.089, "b": 0.079, "c": 0.106}, "Ta": {"a": 0.071, "b": 0.066, "c": 0.066}, "O": {"a": 0.112, "b": 0.092, "c": 0.097}}}, "ground_state": {"method": "r²SCAN", "program": "dft", "energy_above_hull_meV_per_atom": 58, "magnetic_order": "none"}, "notes_on_the_results": {"notes": ["The optical frequencies at Γ are without the shift of the longitudinal modes, which takes none above the highest.", "The zone's boundary is listed only where a wave doubles the cell. The softest mode there has 51% of its kinetic energy on O, 32% on Ca and 17% on Ta. O moves furthest.", "The spectrum has no gap wider than 6 cm⁻¹.", "The remaining notes are on the crystal's structure and ground state.", "Another structure of this formula, one from the Materials Project in space group I4_1/a, lies 33 meV per atom below the crystal."]}, "run_times": {"this_property": ["r²SCAN single point, 179 runs: from 12 s (26 atoms, 4×4×4 k-mesh) to 1.9 min (52 atoms, 32 k-points) on 16 vCPUs (AMD EPYC), summing to 1.8 h.", "r²SCAN DFPT permittivity and Born charges with their ground state (26 atoms, 32 k-points, further k-points of its own for the field's response): 20 s on 16 vCPUs (AMD EPYC).", "phonopy, phonon spectrum and thermal properties from given force constants (26 atoms): 24 s on 4 vCPUs (Intel Xeon).", "phonopy, phonon density of states from given force constants (26 atoms): 7 s on 4 vCPUs (Intel Xeon).", "phonopy, phonon dispersion from given force constants (26 atoms): 2 s on 4 vCPUs (Intel Xeon).", "Together these used 30 vCPU-hours."]}}